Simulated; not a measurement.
{"formula": "Ba2InSbSe5", "space_group": "Cmc2_1", "property": "point defect", "of": {"defect": "N on Se's site", "site": ["Se", "4a", 0, 0.2836, 0.0252]}, "method": {"name": "HSE06 supercell at one k-point, with the atoms held where r²SCAN+rVV10 left them after a search in PBEsol, and corrected for its size", "program": "VASP 6.6.1, with our DFT code for the band gap and the permittivities, and pydefect 0.10.1 for the correction"}, "notes": ["Only the nearest neighbours are listed, so longer bonds may be left out.", "The remaining notes are on the crystal's structure and ground state.", "Without spin–orbit coupling, a narrow gap in r²SCAN+rVV10 of a compound of Sb, Te, Hg or Tl can be too wide as well as too narrow."], "caution": "Some of these results are doubtful; see the notes after them.", "structure": {"cell": {"a": 4.304, "b": 19.022, "c": 13.157}, "sites": [["Ba", "4a", 0, 0.1134, 0], ["Ba", "4a", 0, 0.1297, 0.3788], ["In", "4a", 0, 0.4393, 0.2418], ["Sb", "4a", 0, 0.218, 0.6658], ["Se", "4a", 0, 0.0439, 0.6306], ["Se", "4a", 0, 0.2836, 0.0252], ["Se", "4a", 0, 0.3104, 0.3213], ["Se", "4a", 0, 0.3545, 0.687], ["Se", "4a", 0, 0.4963, 0.9121]], "relaxed_in": "r²SCAN+rVV10", "starting_structure": "a measured one from the Crystallography Open Database"}, "values": {"host_band_gap_eV": 1.48, "stable_charges": null, "transition_levels": [{"charges": "+1/-1", "above_valence_band_eV": null, "below_conduction_band_eV": null}]}, "ground_state": {"method": "r²SCAN+rVV10", "program": "our DFT code", "energy_above_hull_meV_per_atom": 0, "magnetic_order": "none"}, "notes_on_the_results": {"notes": ["By its imaginary polar vibration the perfect crystal would distort at 0 K, and these numbers are for the undistorted form.", "Charges from +1 to −1 were calculated, in a supercell of 54 atoms whose images lie 11.5 Å apart. There, at one mean-value k-point, away from Γ, VASP relaxed twelve defect structures with PBEsol, and then, with r²SCAN+rVV10, the best at each charge that the defect held. A relaxation stops, often at its first step in the second functional, once it is predicted to gain under 4 meV more in the first or 8 meV in the second, and that gain is counted. One that runs out of steps may have up to 50 meV left. The size correction (after Kumagai and Oba) uses a static permittivity taken as 15 to over 200 by axis. In our DFT code's perturbation theory with r²SCAN a polar vibration is imaginary, at 38i cm⁻¹, so the crystal has no static permittivity of its own, and that vibration is taken as real and very soft. Of three sites it is on the one that is lowest at a charge of −1, by 0.01 and 0.20 eV in PBEsol. Its other charges were started only there, and on another site its levels may differ. Of the five sites that Se has, only three were calculated.", "VASP then ran HSE06 on two of the defect's structures and on the perfect cell, with the atoms held. Those are the states that were stable in r²SCAN or might become so, and the hybrid hasn't tested any other charge. The valence-band top is the perfect cell's highest level, moved by r²SCAN's step from its k-point to the true top, and the gap of 1.5 eV is HSE06's by our DFT code. These values leave out spin–orbit coupling, which narrows the ground state's gap by 0.03 eV.", "As the Fermi level rises through the gap, the defect's charge seems to go from +1 to −1. (+1/−1) isn't settled: at a charge of 0, the search for a trapped hole found only one that has at most a quarter of its orbital on any one atom, and whose depth this method can't give. Such a carrier can still be a small polaron that one atom shares with its neighbours. By r²SCAN or r²SCAN+rVV10, with the self-interaction taken out, most that we examined had over two thirds of their orbital on seven atoms. Whatever that state's energy, the charges +1 and −1 cross 0.42 eV above the valence-band top and 1.06 eV below the conduction-band bottom, so the acceptor level is at least that deep. The charge of +1 may not be stable at all, since the state at a charge of 0 may lie lower.", "Counting from the valence-band top, the study from r²SCAN+rVV10's energies, in the same gap, has (+1/−1) unsettled at 0.25 eV.", "At a charge of −1, it has 2 Sb at 2.07 Å and 1 Ba at 2.92 Å, where Se had 2 Sb at 2.84 Å and 3 Ba at 3.25 to 3.33 Å (of which 2 Ba are now 3.55 to 3.63 Å away), and lies 0.5 Å off the site. At a charge of +1, it has 2 Sb at 2.02 to 2.07 Å and 2 Ba at 3.18 to 3.22 Å, where Se had 2 Sb at 2.84 Å and 3 Ba at 3.25 to 3.33 Å (of which 1 Ba is now 4.02 Å away), and lies 0.8 Å off the site, and one Sb atom has moved 1.0 Å towards the defect's site."], "on_the_method": {"known_error": "Only two deep acceptors' levels were checked, which were 0.06 and 0.13 eV deeper than measured."}}, "run_times": {"this_property": ["Our DFT code, r²SCAN single point, 2 runs (18 atoms): 50 s (20 k-points) and 2.4 min (80 k-points) on 4 vCPUs (Intel Xeon).", "Our DFT code, r²SCAN single point with band energies, 2 runs (18 atoms, 20 k-points): 12 s (bands at 21 k-points) and 18 s (bands at 49 k-points) on 16 vCPUs (AMD EPYC).", "Our DFT code, r²SCAN single point with band energies (18 atoms, 20 k-points, bands at 17 k-points): 2.0 min on 4 vCPUs (Intel Xeon).", "Our DFT code, HSE06 single point with band energies (18 atoms, 40 k-points, bands at 2 k-points): 6.8 min on 32 vCPUs (AMD EPYC).", "Our DFT code, r²SCAN single point with band energies (18 atoms, 60 k-points, bands at 4 k-points): 43 s on 4 vCPUs (AMD EPYC).", "Our DFT code, r²SCAN DFPT Γ-point phonons, permittivity and Born charges with their ground state (18 atoms, 40 k-points, further k-points of its own for the field's response): 3.2 min on 16 vCPUs (AMD EPYC).", "Our DFT code, r²SCAN DFPT Γ-point phonons with their ground state (18 atoms, 120 k-points): 3.2 min on 16 vCPUs (AMD EPYC).", "pydefect, finite-size charge corrections, 22 runs: 3 to 4 s each on 4 vCPUs, summing to 72 s.", "Its runs, timed or not, include those on the perfect crystal, and the semilocal search for the defect's structures."]}}